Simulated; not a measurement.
{"material": "ZrO2 with Sc on 6.25% of the cation sites and compensating vacancies on 1.56% of the O sites, stress-free", "series": ["Fluorite oxides with 2 Sc on cation sites and 1 anion vacancy, in a cell of 32 formula units, stress-free: the host changes", "ZrO2 with 2 X on cation sites and 1 anion vacancy, in a cell of 32 formula units, stress-free: the element X changes", "ZrO2 with 2n Sc on cation sites and n anion vacancies, in a cell of 32 formula units, stress-free: the number n changes"], "method": "Plane-wave PAW DFT in our DFT code, with static nuclei, in a neutral periodic cell of 32 formula units, Zr30Sc2O63. Structures were searched with the learned potential PET-MAD, which also proposed the steps, and relaxed on r²SCAN+rVV10's forces at the k-point (¼, ¼, ¼). Values in r²SCAN, PBEsol and LDA are each relaxed again in that functional, on its own lattice, and HSE06's are single points on the r²SCAN+rVV10 structures. Energies, gaps and charges are taken on four k-points that include Γ, after a search for lower electronic states, which also tries spin in the main method, and in the others if the gap is narrow. A gap is between the last filled and the first empty level there, a defect's included. The smooth cutoff is centred at 570 eV, or 510 eV in HSE06. The cell's edges are free and its angles held. The polar phase's long axis is a, its polar and spacer layers alternate along b, and its polar axis is c. Space groups are those of the pure oxides. The starting state was tested for a plateau by relaxing its atoms further, towards 0.001 eV/Å, and then its cell if they moved, and any fall of over 0.5 meV per formula unit was kept. The reversed states and any minimum on a route weren't tested so. The cations are in one fixed quasi-random arrangement. Coordinations are Hoppe's effective ones, with their weighted bond lengths. The dopants' and vacancies' sites aren't searched again in the reversed state, so it can differ in energy. Uniform reversal is a climbing elastic band on which the rows of anions along c are held in step, as is the ions' net shift along a and b. The atoms are otherwise free. A barrier is its top over the starting state. That top wasn't tested for a second unstable direction, so a lower way may lie beside it. The polarisation is half the charge that a reversal moves along c, by Berry phases. Those phases, and the images' and the reversed state's energies, are at (¼, ¼, ¼). The steepest slope is the field along c at which the band's own path would run downhill throughout. Nothing is relaxed in a field, so it only estimates the intrinsic coercive field. Real films switch by nuclei and moving walls, at lower fields. The free path holds no atoms, and its barrier depends on the cell's size. It was searched with PET-MAD, on which its way between the saddles rests. The other methods have only the saddle that is highest in the main one.", "known_errors": ["The checks against measurements give mean differences, for r²SCAN+rVV10 unless another method is named. Our marks were set beforehand. A value's is in brackets, and changes between compositions or stresses have to be within 50% of their size, with 80% going the right way.", "The polarisation by the tetragonal route, against spontaneous ones inferred from Y-doped HfO2 films: 12% off on 3 values (mark 20%). This met our marks.", "That polarisation, against √3 times the remanent one of (111) HfO2 films with Ce, Y or Zr: 2.1 times as large on 5 values (mark 20%); the changes are 46% off; 2 of 2 go the right way. This missed our marks. A remanent value counts only the part of a film that is polar and switches.", "The steepest slope of a uniform reversal's energy against its polarisation, on the route where it's least, against the coercive fields along c of (111) HfO2 films with Ce, Y or Zr: 7.7 times as large on 5 values (mark 50%). This missed our marks. Films switch by nuclei and moving walls.", "Barriers have no measured values. Other dopants weren't checked, nor the effects of vacancies or strain.", "VASP's r²SCAN+rVV10 differs by 4% on 22 barriers (of 74 meV per formula unit on average).", "In undoped crystals, on 24 barriers (of 106 meV per formula unit on average), the differences from the RPA are 5% for r²SCAN+rVV10, 7% for r²SCAN, 5% for PBEsol, 9% for LDA and 12% for HSE06.", "The free path is searched twice, the second time harder, and the lower sound one is kept. ", "Our DFT code warns that the Berry phases' mesh is coarse, but 2×2×4 k-points changed 15 polarisations by 0.3% at most.", "Another quasi-random arrangement of the dopants changed 48 uniform barriers by 11% on average, and 37 meV per formula unit at most."], "starting_state": {"r²SCAN+rVV10": {"a_b_c_A": [5.26, 5.06, 5.094], "volume_per_cation_site_A3": 33.89, "by_element": {"Sc": {"coordination": 6.2, "bond_A": 2.139, "bader_charge_e": 2.12}, "Zr": {"coordination": 6.7, "bond_A": 2.143, "bader_charge_e": 2.69}, "O": {"coordination": 3.4, "bond_A": 2.142, "bader_charge_e": -1.35}}, "mean_anion_shifts_from_fluorite_A": {"tetragonal_along_a": 0.344, "polar_along_c": 0.271, "antipolar_along_c": 0.266}}, "gap_eV": {"r²SCAN+rVV10": 3.79, "HSE06": 4.92}}, "uniform_reversal": {"by the tetragonal structure": {"motion": "The threefold oxygens go back through their fluorite sites, and the same layers end polar.", "barrier_meV_per_formula_unit": {"r²SCAN+rVV10": 29.8, "r²SCAN": 30.2, "PBEsol": 29.6, "HSE06": 30.2}, "polarisation_uC_per_cm2": {"r²SCAN+rVV10": 49.6, "r²SCAN": 47.8, "PBEsol": 50.3, "LDA": 52.0}, "steepest_slope_as_a_field_there_and_back_MV_per_cm": {"r²SCAN+rVV10": [8.5, 7.8], "r²SCAN": [8.4, 7.8], "PBEsol": [8.4, 7.8], "LDA": [8.2, 8.1]}, "reversed_state's_energy_meV_per_formula_unit": {"r²SCAN+rVV10": 4.4, "r²SCAN": 4.5, "PBEsol": 4.2, "LDA": 3.9}, "r²SCAN+rVV10": {"tetragonal_minimum": "yes", "anions'_mean_travel_against_the_cations_A": 0.54, "effective_charge_of_an_anion_over_that_travel_e": -1.97, "images": {"charge_switched_uC_per_cm2": [0.0, 6.6, 13.0, 19.5, 24.7, 36.7, 48.9, 61.8, 74.7, 79.7, 85.8, 92.4, 99.1], "energy_meV_per_formula_unit": [0.0, 5.3, 16.4, 25.6, 28.0, 19.2, 10.9, 19.8, 29.8, 27.9, 20.2, 9.6, 4.4], "largest_force_left_eV_per_A": 0.03}}, "top": {"r²SCAN+rVV10": {"a_b_c_A": [5.225, 5.085, 5.095], "volume_per_cation_site_A3": 33.85, "by_element": {"Sc": {"coordination": 6.1, "bond_A": 2.13, "bader_charge_e": 2.12}, "Zr": {"coordination": 6.4, "bond_A": 2.138, "bader_charge_e": 2.69}, "O": {"coordination": 3.3, "bond_A": 2.138, "bader_charge_e": -1.35}}, "mean_anion_shifts_from_fluorite_A": {"tetragonal_along_a": 0.29, "polar_along_c": -0.129, "antipolar_along_c": -0.101}}, "gap_eV": {"r²SCAN+rVV10": 4.22, "HSE06": 5.35}}}, "with the layers changing roles": {"motion": "The spacer layers turn polar as the polar ones turn into spacers. Halfway is the Pbcn structure, or the tetragonal one where the antipolar shift vanishes.", "barrier_meV_per_formula_unit": {"r²SCAN+rVV10": 35.7, "r²SCAN": 35.3, "PBEsol": 35.4, "HSE06": 35.3}, "polarisation_uC_per_cm2": {"r²SCAN+rVV10": 49.2, "r²SCAN": 47.4, "PBEsol": 49.9, "LDA": 51.6}, "steepest_slope_as_a_field_there_and_back_MV_per_cm": {"r²SCAN+rVV10": [8.5, 7.3], "r²SCAN": [8.5, 6.9], "PBEsol": [8.5, 7.1], "LDA": [9.6, 7.8]}, "reversed_state's_energy_meV_per_formula_unit": {"r²SCAN+rVV10": 13.1, "r²SCAN": 12.9, "PBEsol": 13.9, "LDA": 14.7}, "antipolar_shift_near_halfway_A": {"r²SCAN+rVV10": 0.01, "r²SCAN": 0.01, "PBEsol": 0.01, "LDA": 0.01}, "r²SCAN+rVV10": {"anions'_mean_travel_against_the_cations_A": 0.537, "effective_charge_of_an_anion_over_that_travel_e": -1.97, "images": {"charge_switched_uC_per_cm2": [0.0, 5.8, 10.9, 17.5, 25.0, 29.5, 37.0, 46.2, 60.4, 67.7, 75.8, 80.9, 87.1, 92.8, 98.4], "energy_meV_per_formula_unit": [0.0, 4.0, 12.7, 23.1, 28.3, 26.9, 21.5, 12.7, 19.5, 30.4, 35.7, 33.3, 25.3, 16.9, 13.1], "largest_force_left_eV_per_A": 0.07}}, "top": {"r²SCAN+rVV10": {"a_b_c_A": [5.229, 5.091, 5.094], "volume_per_cation_site_A3": 33.9, "by_element": {"Sc": {"coordination": 6.0, "bond_A": 2.128, "bader_charge_e": 2.12}, "Zr": {"coordination": 6.4, "bond_A": 2.137, "bader_charge_e": 2.69}, "O": {"coordination": 3.3, "bond_A": 2.137, "bader_charge_e": -1.35}}, "mean_anion_shifts_from_fluorite_A": {"tetragonal_along_a": 0.295, "polar_along_c": -0.135, "antipolar_along_c": 0.112}}, "gap_eV": {"r²SCAN+rVV10": 4.22, "HSE06": 5.34}}}, "across the cation planes": {"motion": "The threefold oxygens go on through a plane of cations, by the Pbcm structure. That moves charge the opposite way to the other two routes.", "barrier_meV_per_formula_unit": {"r²SCAN+rVV10": 132.6, "r²SCAN": 143.2, "PBEsol": 135.2, "LDA": 133.3, "HSE06": 162.7}, "polarisation_uC_per_cm2": {"r²SCAN+rVV10": 66.4, "r²SCAN": 67.6, "PBEsol": 66.2, "LDA": 66.4}, "steepest_slope_as_a_field_there_and_back_MV_per_cm": {"r²SCAN+rVV10": [14.7, 14.4], "r²SCAN": [15.4, 15.2], "PBEsol": [15.1, 14.8], "LDA": [15.4, 15.0]}, "reversed_state's_energy_meV_per_formula_unit": {"r²SCAN+rVV10": 1.5, "r²SCAN": 1.6, "PBEsol": 1.5, "LDA": 1.5}, "r²SCAN+rVV10": {"anions'_mean_travel_against_the_cations_A": 0.71, "effective_charge_of_an_anion_over_that_travel_e": -2.01, "images": {"charge_switched_uC_per_cm2": [0.0, 8.2, 18.6, 32.1, 48.5, 66.9, 84.7, 100.7, 114.2, 124.7, 132.9], "energy_meV_per_formula_unit": [0.0, 7.6, 33.5, 74.8, 114.8, 132.6, 115.1, 74.5, 33.7, 9.0, 1.5], "largest_force_left_eV_per_A": 0.06}}, "top": {"r²SCAN+rVV10": {"a_b_c_A": [5.288, 5.014, 5.004], "volume_per_cation_site_A3": 33.17, "by_element": {"Sc": {"coordination": 5.4, "bond_A": 2.086, "bader_charge_e": 2.1}, "Zr": {"coordination": 6.1, "bond_A": 2.126, "bader_charge_e": 2.67}, "O": {"coordination": 3.1, "bond_A": 2.111, "bader_charge_e": -1.34}}, "mean_anion_shifts_from_fluorite_A": {"tetragonal_along_a": 0.353, "polar_along_c": 0.619, "antipolar_along_c": 0.619}}, "gap_eV": {"r²SCAN+rVV10": 3.68, "HSE06": 4.75}}}}, "easiest_uniform_route": {"r²SCAN+rVV10": "by the tetragonal structure", "r²SCAN": "by the tetragonal structure", "PBEsol": "by the tetragonal structure", "HSE06": "by the tetragonal structure"}, "lowest_free_path_found": {"search": "PET-MAD relaxed 14 paths, towards 3 reversed states. The one that was kept, by its r²SCAN+rVV10 top, began as the route by the tetragonal structure, taken as a moving front. It has 2 high summits in PET-MAD, of which r²SCAN+rVV10 refined 1.", "barrier_meV_per_formula_unit": {"r²SCAN+rVV10": 27.9, "r²SCAN": 28.6, "PBEsol": 27.7, "LDA": 22.7, "HSE06": 28.7}, "note": "Its rows of oxygen are in step at its top, as at a saddle of uniform reversal, though a single atom can lead the motion there.", "r²SCAN+rVV10": {"barrier_eV_per_cell": 0.89, "rows_of_oxygen_at_the_top": {"under a fifth of the way": 0, "on their way": 7, "over four fifths of the way": 1}}, "top": {"r²SCAN+rVV10": {"a_b_c_A": [5.222, 5.084, 5.096], "volume_per_cation_site_A3": 33.83, "by_element": {"Sc": {"coordination": 6.1, "bond_A": 2.133, "bader_charge_e": 2.12}, "Zr": {"coordination": 6.4, "bond_A": 2.139, "bader_charge_e": 2.69}, "O": {"coordination": 3.3, "bond_A": 2.139, "bader_charge_e": -1.35}}, "mean_anion_shifts_from_fluorite_A": {"tetragonal_along_a": 0.288, "polar_along_c": -0.129, "antipolar_along_c": -0.1}}, "gap_eV": {"r²SCAN+rVV10": 4.29, "HSE06": 5.43}}}, "changes": {"from": "ZrO2, stress-free", "the barrier to uniform reversal by the tetragonal structure, in meV per formula unit": {"r²SCAN+rVV10": -12.4, "r²SCAN": -10.6, "PBEsol": -11.9, "HSE06": -10.9, "methods_agree_on_the_sign": "yes"}, "the barrier to uniform reversal with the layers changing roles, in meV per formula unit": "Not compared, as the two cases' bands pass by different structures halfway.", "the barrier to uniform reversal across the cation planes, in meV per formula unit": {"r²SCAN+rVV10": 3.5, "r²SCAN": 0.8, "PBEsol": 0.4, "LDA": 2.6, "HSE06": -1.1, "methods_agree_on_the_sign": "too close to tell"}, "the barrier on the lowest free path found, in meV per formula unit": {"r²SCAN+rVV10": -14.3, "r²SCAN": -12.2, "PBEsol": -13.9, "LDA": -15.6, "HSE06": -12.2, "methods_agree_on_the_sign": "yes"}, "the polarisation that reverses by the tetragonal structure, in μC/cm²": {"r²SCAN+rVV10": -4.1, "r²SCAN": -3.9, "PBEsol": -4.2, "LDA": -4.4, "methods_agree_on_the_sign": "yes"}, "the polarisation that reverses across the cation planes, in μC/cm²": {"r²SCAN+rVV10": -0.1, "r²SCAN": -0.2, "PBEsol": 0.0, "LDA": 0.3, "methods_agree_on_the_sign": "too close to tell"}}, "r²SCAN+rVV10_structure_at_the_top_by_the_tetragonal_structure": {"cell_A": [[10.45, 0.0, 0.0], [0.0, 10.171, 0.0], [0.0, 0.0, 10.19]], "fractional_positions": {"Sc": "0.9863 0.0051 0.0315; 0.2497 0.5168 0.2901", "Zr": "0.9950 0.0046 0.5264; 0.0104 0.2484 0.2737; 0.0038 0.2474 0.7775; 0.9944 0.5044 0.0307; 0.9950 0.5015 0.5225; 0.0092 0.7517 0.2709; 0.0084 0.7474 0.7804; 0.2571 0.0058 0.2768; 0.2547 0.9960 0.7705; 0.2306 0.2292 0.0115; 0.2390 0.2495 0.5256; 0.2580 0.5046 0.7796; 0.2417 0.7437 0.0295; 0.2406 0.7441 0.5279; 0.4912 0.0055 0.0255; 0.4933 0.0036 0.5268; 0.5101 0.2437 0.2823; 0.5013 0.2489 0.7773; 0.5084 0.5110 0.0150; 0.4925 0.5024 0.5206; 0.5059 0.7444 0.2733; 0.5065 0.7512 0.7709; 0.7609 0.0064 0.2796; 0.7610 0.0042 0.7761; 0.7388 0.2462 0.0281; 0.7426 0.2456 0.5299; 0.7574 0.5054 0.2774; 0.7618 0.5083 0.7759; 0.7465 0.7543 0.0253; 0.7456 0.7470 0.5247", "O": "0.1396 0.1139 0.1492; 0.1066 0.1206 0.3972; 0.1450 0.1155 0.6466; 0.1040 0.1133 0.8991; 0.1080 0.3634 0.1273; 0.1570 0.3685 0.3857; 0.0834 0.3574 0.6269; 0.1595 0.3551 0.8710; 0.1436 0.6176 0.1510; 0.1050 0.6243 0.4010; 0.1470 0.6131 0.6496; 0.1081 0.6112 0.9000; 0.0890 0.8588 0.1234; 0.1652 0.8656 0.3806; 0.0902 0.8623 0.6311; 0.1701 0.8487 0.8719; 0.3877 0.1515 0.1421; 0.3570 0.1367 0.3981; 0.3951 0.1316 0.6482; 0.3519 0.1249 0.8928; 0.4076 0.3940 0.3643; 0.3389 0.3861 0.6340; 0.3996 0.3780 0.9056; 0.3942 0.6107 0.1498; 0.3576 0.6418 0.4018; 0.3967 0.6288 0.6500; 0.3613 0.6317 0.8991; 0.3384 0.8899 0.1282; 0.4186 0.8968 0.3714; 0.3433 0.8844 0.6271; 0.4155 0.8902 0.8764; 0.6402 0.1154 0.1520; 0.6098 0.1149 0.4033; 0.6440 0.1190 0.6539; 0.6004 0.1267 0.9033; 0.5751 0.3615 0.1302; 0.6611 0.3601 0.3800; 0.5831 0.3590 0.6276; 0.6552 0.3740 0.8836; 0.6491 0.6182 0.1435; 0.6047 0.6140 0.3935; 0.6470 0.6152 0.6432; 0.6115 0.6263 0.8921; 0.5834 0.8575 0.1237; 0.6653 0.8566 0.3741; 0.5916 0.8620 0.6272; 0.6622 0.8695 0.8809; 0.8892 0.1412 0.1496; 0.8578 0.1365 0.4003; 0.8952 0.1339 0.6472; 0.8502 0.1404 0.8960; 0.8374 0.3925 0.1263; 0.9112 0.3919 0.3741; 0.8363 0.3903 0.6290; 0.9127 0.3931 0.8791; 0.8961 0.6350 0.1487; 0.8551 0.6340 0.3977; 0.8984 0.6343 0.6479; 0.8590 0.6367 0.8993; 0.8379 0.8917 0.1320; 0.9154 0.8929 0.3775; 0.8391 0.8919 0.6254; 0.9140 0.8916 0.8774"}}, "run_times": ["tighter r²SCAN+rVV10 relaxations of the phases in our DFT code, 12 runs (95 atoms): 80 to 219 s each on 8 vCPUs (Intel Xeon).", "one route's r²SCAN+rVV10 relaxations and elastic bands in our DFT code, with starts and steps from PET-MAD, 3 runs (95 atoms): 866 to 1,727 s each on 4 vCPUs (AMD EPYC).", "a search for paths with PET-MAD, and its r²SCAN+rVV10 saddles in our DFT code, 2 runs (95 atoms): 729 to 906 s each on 16 vCPUs (AMD EPYC).", "r²SCAN+rVV10 single points in our DFT code, with a search for lower electronic states and Bader charges (95 atoms): 471 s on 16 vCPUs (AMD EPYC).", "the phases, bands and saddle relaxed again in r²SCAN, in our DFT code, with steps from PET-MAD (95 atoms): 868 s on 8 vCPUs (AMD EPYC).", "tighter r²SCAN relaxations of the phases in our DFT code (95 atoms): 429 s on 8 vCPUs (Intel Xeon).", "r²SCAN single points in our DFT code, with a search for lower electronic states (95 atoms): 239 s on 16 vCPUs (AMD EPYC).", "the phases, bands and saddle relaxed again in PBEsol, in our DFT code, with steps from PET-MAD (95 atoms): 578 s on 8 vCPUs (AMD EPYC).", "tighter PBEsol relaxations of the phases in our DFT code (95 atoms): 187 s on 8 vCPUs (Intel Xeon).", "PBEsol single points in our DFT code, with a search for lower electronic states (95 atoms): 49 s on 16 vCPUs (AMD EPYC).", "the phases, bands and saddle relaxed again in LDA, in our DFT code, with steps from PET-MAD (95 atoms): 740 s on 8 vCPUs (AMD EPYC).", "tighter LDA relaxations of the phases in our DFT code (95 atoms): 265 s on 8 vCPUs (Intel Xeon).", "LDA single points in our DFT code, with a search for lower electronic states (95 atoms): 47 s on 16 vCPUs (AMD EPYC).", "HSE06 single points in our DFT code, with a search for lower electronic states (95 atoms): 49 s on one H200.", "r²SCAN+rVV10 single points in our DFT code, with a search for lower electronic states and Berry phases (95 atoms): 672 s on 16 vCPUs (AMD EPYC).", "r²SCAN single points in our DFT code, with a search for lower electronic states and Berry phases (95 atoms): 614 s on 16 vCPUs (AMD EPYC).", "PBEsol single points in our DFT code, with a search for lower electronic states and Berry phases (95 atoms): 172 s on 16 vCPUs (AMD EPYC).", "LDA single points in our DFT code, with a search for lower electronic states and Berry phases (95 atoms): 142 s on 16 vCPUs (AMD EPYC).", "r²SCAN+rVV10 single points in our DFT code, with a search for lower electronic states, 2 runs (95 atoms): 117 to 124 s each on 8 vCPUs (AMD EPYC)."]}